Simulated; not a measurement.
{"formula": "Zr2TiNi4As4", "space_group": "Pm", "property": "Bader charges", "method": {"name": "r²SCAN, with Bader's analysis of the density", "program": "our DFT code", "known_error": "In our tests on over 100 crystals, our DFT code's and VASP's mean charges of an element differed by 0.01 e in the median, and by about 0.3 e at most, in perchlorates, where our DFT code's match a calculation with all the electrons."}, "notes": ["Sites are numbered by element in the order of the structure's list, and are given only where an element's atoms differ by 0.05 e or more.", "A Bader charge is not an oxidation state: in a salt it's usually smaller, and in an alloy it also counts how the atoms share the space.", "Our own script averages the atoms' charges, and gives any maximum of the density on a bond between two like atoms of a non-metal or metalloid to those atoms.", "Electrons between the atoms, as in an electride, count as an atom's unless the density has a maximum there."], "structure": {"cell": {"a": 6.308, "b": 3.769, "c": 7.176, "beta": 90.12}, "sites": [["Zr", "1a", 0, 0, 0], ["Zr", "1b", 0.0592, 0.5, 0.6194], ["Ti", "1a", 0.5086, 0, 0.1287], ["Ni", "1a", 0.3881, 0, 0.7494], ["Ni", "1a", 0.9063, 0, 0.3699], ["Ni", "1b", 0.1644, 0.5, 0.2515], ["Ni", "1b", 0.6782, 0.5, 0.871], ["As", "1a", 0.3012, 0, 0.4252], ["As", "1a", 0.7534, 0, 0.6785], ["As", "1b", 0.3061, 0.5, 0.9388], ["As", "1b", 0.7732, 0.5, 0.2088]], "relaxed_in": "r²SCAN", "starting_structure": "a calculated one from the Open Quantum Materials Database"}, "values": {"mean_charges_e": {"Zr": 1.6, "Ti": 1.42, "Ni": -0.2, "As": -0.95}, "charges_of_unlike_sites_e": {"Zr1": 1.57, "Zr2": 1.64, "Ni1": -0.14, "Ni2": -0.2, "Ni3": -0.24, "Ni4": -0.24, "As1": -0.77, "As2": -0.88, "As3": -1.2, "As4": -0.96}, "mean_basin_volumes_Å3": {"Zr": 13.4, "Ti": 10.3, "Ni": 12.9, "As": 20.4}}, "ground_state": {"method": "r²SCAN", "program": "our DFT code", "energy_above_hull_meV_per_atom": 28, "magnetic_order": "none"}, "run_times": {"this_property": ["Our DFT code, r²SCAN single point with Bader charges (11 atoms, 512 k-points): 34 s on 16 vCPUs (AMD EPYC)."]}}